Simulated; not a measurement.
{"step": "Mo(EtCp)2* + H* → Mo(EtCp)* + EtCpH*", "abbreviations": {"EtCpH": "1-ethylcyclopentadiene, C7H10", "EtCp": "ethylcyclopentadienyl, C7H9"}, "face": "Mo(110)", "about": "Part of a network of reactions for the thermal atomic layer deposition of Mo on itself. The slab was cut from the crystal at rev-vdW-DF2's lattice (a = 3.149 Å), and is 6.7 Å thick, with its lowest 50% of atoms held. In rev-vdW-DF2's tests of this slab with Cl, CO and an adatom, a finer k-mesh than the energies' moved an energy of adsorption by up to 0.03 eV (1.5%), a wider cell (where the site was the same) by 0.02 eV (0.8%), and more held layers by 0.02 eV (0.9%), where the percentages are of those energies' mean size. ", "method": "Plane-wave PAW DFT in our DFT code. rev-vdW-DF2 made the structures and vibrations, from starts that learned potentials proposed, and r²SCAN+rVV10, optB88-vdW and RPBE are single points on those structures. optB88-vdW is close kin to rev-vdW-DF2, so their agreement shows little, and RPBE has no dispersion, so it binds large fragments too weakly. A star marks what is adsorbed. Each fragment is alone in its cell on a clean face, where a film that grows is crowded and rough. Energies are electronic, with no zero-point energy unless they say so. The slab is Mo100, with its lowest 50 atoms held, in a cell of 1.75 nm² by 25 Å, with a dipole correction. Its k-mesh is 2×2 shifted for structures and 3×3 for energies, which are extrapolated from a Gaussian smearing of 0.2 eV. Each energy had a search for lower electronic states. rev-vdW-DF2's also tested for a magnet, and the other methods have spin only where it found one. Wavenumbers are with the slab held still, so by the reduced mass the stretch of a bond to one of its atoms is too low, by up to about half where that atom is much the lighter. Reactants and products are each at their lowest found, and apart, from runs that aren't among those timed here. Atoms count as bonded within 1.22 times the sum of their covalent radii plus 0.1 Å, and hollows of different stacking aren't told apart.", "search": "The learned potential PET-MAD began 32 scans, and refined the lowest. Another learned potential climbed from 32 copies of the lowest tops. DFT tried 1 of the lowest paths, and a lower one may exist. Moves between sites and conformers are taken to be faster than the step. One calculator jumped between all these structures, which is the likely cause of any warning on its trajectory's energy.", "known_errors": ["Against 15 barriers of small molecules on Ru, Rh, Ir and NiAl, derived from measurements (three are those of functionals that match molecular beams, one of them RPBE), the mean absolute error was 0.41 eV (46% of the mean size) in rev-vdW-DF2, 0.50 (55%) in r²SCAN+rVV10, 0.35 (39%) in optB88-vdW and 0.16 (18%) in RPBE. On average rev-vdW-DF2 put the 7 from the gas 0.56 eV (77%) too low, the 5 splittings on the surface 0.29 eV (31%) too low and the 3 recombinations 0.28 eV (22%) too high. In rev-vdW-DF2, 29 differences between them of over 0.2 eV (0.87 on average) were 58% off, and 86% had the right sign. So rev-vdW-DF2 missed our pass mark (0.2 eV and 25%, with differences under 50% off and 85% right in sign). RPBE met it. Trends between faces are barely tested. No measured case had a halogen, a precursor or a large ligand, or was on Mo or a silicide.", "In all 26 whole reactions that were checked against tabulated enthalpies (of metal halides, carbonyls and RuO₄), all four methods put the way from the gaseous precursor to the film too far uphill, by a mean 1.6 to 1.9 eV a molecule (47% to 57% of the mean size). Their spread doesn't show this error, and how it's shared among the steps is unknown.", "A random 162 steps were searched again on PET-MAD alone, about three times as hard and from another seed. In rev-vdW-DF2 its top was over 0.1 eV lower (about 14% of a typical barrier) in 24, and that much higher in 11. Only 10 of the lower ones were converged saddles that lead to the products, and those were at most 0.5 eV lower.", "As a test of the program alone, VASP made r²SCAN+rVV10 single points on the same structures for 1099 steps of smaller fragments without spin. Its barriers differed from our DFT code's by a mean 0.004 eV (0.6% of their mean size), and by at most 0.03."], "outcome": "The top is a saddle that was converged on DFT's forces, with a negative curvature along its mode. DFT relaxations from its two sides gave the structures before and after it. Those could stop at 0.05 eV/Å, so either may be a shelf and no true minimum. It's the highest point of a path of several stages, not all of which DFT followed.", "top_above_the_reactants_eV": {"rev-vdW-DF2": 1.78, "r²SCAN+rVV10": 1.92, "optB88-vdW": 1.65, "RPBE": 1.43, "range": "0.49 eV, 29% of their mean size (0.27 eV without RPBE)"}, "reaction_energy_eV": {"rev-vdW-DF2": 0.71, "r²SCAN+rVV10": 0.75, "optB88-vdW": 0.74, "RPBE": 0.98, "range": "0.27 eV, 34% of their mean size (0.04 eV without RPBE)", "signs": "agree"}, "rates": {"about": "By transition-state theory, at kT/h over the highest in free energy of the top and the two sides, with no tunnelling, diffusion or count of equivalent paths. Where two fragments meet, a constant is per site, and is to be multiplied by both coverages. The adsorbate's atoms vibrate harmonically on a rigid slab, with imaginary modes and those under 50 cm⁻¹ raised to that, which understates the entropy of what is loosely bound.", "°C": [200, 300, 400], "forward": {"rev-vdW-DF2_zero_point_change_to_the_top_eV": 0.16, "rev-vdW-DF2_prefactor_over_the_top_at_300_°C_per_s": "2.1e+13", "log10_rate_constant_per_s": {"rev-vdW-DF2": [-7.3, -3.7, -1.2], "r²SCAN+rVV10": [-8.8, -4.9, -2.2], "optB88-vdW": [-5.9, -2.6, -0.2], "RPBE": [-3.6, -0.6, 1.4], "range": [5.2, 4.3, 3.6], "range_without_RPBE": [2.9, 2.3, 2.0]}}, "backward": {"rev-vdW-DF2_zero_point_change_to_the_top_eV": 0.08, "rev-vdW-DF2_prefactor_over_the_top_at_300_°C_per_s": "7.7e+13", "log10_rate_constant_per_s": {"rev-vdW-DF2": [1.6, 3.8, 5.3], "r²SCAN+rVV10": [0.5, 2.9, 4.5], "optB88-vdW": [3.3, 5.2, 6.5], "RPBE": [8.1, 9.2, 9.9], "range": [7.6, 6.3, 5.4], "range_without_RPBE": [2.8, 2.3, 2.0]}}}, "in_rev-vdW-DF2": {"apart": {"Mo(EtCp)2*": "Mo to 4 Mo; C to 1 Mo (×4); H to 1 Mo (×2); C to 2 Mo; C to 3 Mo", "H*": "H to 3 Mo", "Mo(EtCp)*": "Mo to 4 Mo; H to 1 Mo; C to 1 Mo (×3); C to 3 Mo; C to 2 Mo", "EtCpH*": "C to 1 Mo (×3); C to 2 Mo (×2); H to 1 Mo"}, "along_the_path": {"before": {"eV_against_the_top_on_the_structures_mesh": -0.52, "parting_Mo1–C28_Å": 2.32, "forming_C26–H34_Å": 1.14, "bonded": "Mo to 3 Mo; C to 1 Mo (×2); C to 2 Mo (×2); H to 1 Mo"}, "top": {"eV_against_the_top_on_the_structures_mesh": 0.0, "parting_Mo1–C28_Å": 2.87, "forming_C26–H34_Å": 1.15, "bonded": "Mo to 4 Mo; C to 1 Mo (×3); C to 2 Mo (×2); H to 1 Mo"}, "after": {"eV_against_the_top_on_the_structures_mesh": -0.63, "parting_Mo1–C28_Å": 4.17, "forming_C26–H34_Å": 1.15, "bonded": "Mo to 4 Mo; C to 1 Mo (×3); C to 2 Mo (×2); H to 1 Mo"}}, "at_the_top": {"bonds_to_the_slab_Å": {"Mo1–Mo(s)": [2.44, 2.57, 2.91, 3.37], "C25–Mo(s)": [2.25], "C26–Mo(s)": [2.68], "C28–Mo(s)": [2.21], "C30–Mo(s)": [2.39, 2.43], "C32–Mo(s)": [2.4, 2.43], "H34–Mo(s)": [2.08]}, "own_bonds_Å": {"C2–C6": 1.52, "Mo1–C9": 2.41, "C6–C9": 1.5, "Mo1–C10": 2.28, "C9–C10": 1.45, "Mo1–C12": 2.33, "C10–C12": 1.44, "Mo1–C14": 2.38, "C12–C14": 1.42, "Mo1–C16": 2.42, "C9–C16": 1.42, "C14–C16": 1.43, "C18–C22": 1.54, "C22–C25": 1.53, "C25–C26": 1.53, "C26–C28": 1.52, "C28–C30": 1.5, "C25–C32": 1.5, "C30–C32": 1.48, "C26–H34": 1.15}, "bader_charge_e": -1.05, "bader_charges_e": {"Mo1": 0.52, "C2": 0.01, "C6": 0.07, "C9": -0.08, "C10": -0.24, "C12": -0.13, "C14": -0.13, "C16": -0.14, "C18": 0.02, "C22": 0.05, "C25": -0.22, "C26": -0.01, "C28": -0.28, "C30": -0.28, "C32": -0.28}, "work_function_eV": {"clean": 4.84, "with_it": 3.89}, "d_band_centre_of_the_bonded_atoms_when_clean_eV": -0.2, "largest_move_of_a_slab_atom_Å": 0.18, "wavenumbers_cm-1": "75i 36 41 48 70 74 85 95 113 139 143 154 161 197 218 231 241 272 312 314 321 321 346 390 412 453 554 557 570 576 622 671 726 734 752 759 761 785 810 829 844 868 879 904 907 917 923 958 959 979 989 1006 1011 1022 1035 1037 1043 1047 1086 1137 1150 1166 1206 1207 1224 1229 1264 1274 1279 1287 1319 1349 1350 1362 1370 1379 1405 1428 1438 1441 1448 1448 1527 2412 2800 2810 2819 2847 2862 2889 2900 2917 2939 2974 3004 3006 3010 3015 3035 3118 3126 3138", "structure_Å": "Mo1 0.00 0.00 1.95; C2 1.33 -3.58 3.63; H3 1.93 -3.11 2.82; H4 1.51 -4.66 3.60; H5 1.71 -3.20 4.59; C6 -0.15 -3.26 3.45; H7 -0.74 -3.76 4.24; H8 -0.51 -3.72 2.50; C9 -0.51 -1.81 3.45; C10 -1.69 -1.24 2.85; H11 -2.49 -1.83 2.35; C12 -1.86 0.10 3.36; H13 -2.69 0.77 3.14; C14 -0.74 0.38 4.18; H15 -0.54 1.34 4.67; C16 0.08 -0.78 4.24; H17 1.00 -0.88 4.82; C18 4.16 4.64 4.52; H19 3.18 4.43 4.96; H20 4.83 3.80 4.77; H21 4.56 5.54 5.02; C22 4.10 4.87 3.00; H23 5.09 5.19 2.65; H24 3.41 5.71 2.79; C25 3.66 3.65 2.19; C26 2.29 3.06 2.55; H27 2.05 3.25 3.62; C28 2.39 1.57 2.25; H29 1.89 0.91 2.99; C30 3.85 1.24 2.11; H31 4.24 0.36 2.63; C32 4.62 2.50 2.11; H33 5.55 2.56 2.68; H34 1.38 3.57 2.08; Mo(s) -1.87 -1.33 0.16; Mo(s) 0.82 -1.48 0.02; Mo(s) -0.10 1.32 -0.09; Mo(s) 2.58 1.12 0.09; Mo(s) 4.41 3.74 0.06; Mo(s) 1.72 3.80 0.04; Mo(s) 5.28 1.24 0.15"}}, "notes": ["Whatever has over nine atoms other than H is in a wider cell than the rest. Each energy is taken against its own cell's clean slab."], "doubts": ["Some of these results are doubtful; see the notes after them."], "notes_on_the_results": {"doubts": ["Mo(EtCp)2* has a ring that lies on the slab, and holds its Mo by only one carbon, so it's well on the way to splitting.", "Mo(EtCp)* has a ring that lies on the slab, and holds its Mo by only one carbon, so it's well on the way to splitting."]}, "run_times": ["a search for a fragment's poses with the learned potential PET-MAD (133 atoms): 3,957 s on 16 vCPUs (Intel Xeon).", "a search for a step's saddles with the learned potential PET-MAD (134 atoms): 3,593 s on 16 vCPUs (Intel Xeon).", "rev-vdW-DF2 search for a saddle and its ends in our DFT code, with the learned potential PET-MAD choosing the steps (134 atoms): 2,223 s on 16 vCPUs (Intel Xeon).", "rev-vdW-DF2 relaxation of a slab in our DFT code (100 atoms): 112 s on 16 vCPUs (AMD EPYC).", "rev-vdW-DF2 single point on a slab in our DFT code, with a search for lower electronic states, 3 runs (100 to 134 atoms): 64 to 827 s each on 16 vCPUs (AMD EPYC).", "r²SCAN+rVV10 single point on a slab in our DFT code, with a search for lower electronic states, 2 runs (100 to 134 atoms): 253 to 320 s each on 16 vCPUs (AMD EPYC).", "optB88-vdW single point on a slab in our DFT code, with a search for lower electronic states, 2 runs (100 to 134 atoms): 78 to 497 s each on 16 vCPUs (AMD EPYC, Intel Xeon).", "RPBE single point on a slab in our DFT code, with a search for lower electronic states, 2 runs (100 to 134 atoms): 63 to 241 s each on 16 vCPUs (AMD EPYC, Intel Xeon).", "searches for saddles and their ends with a learned potential, and not DFT (134 atoms): 35 s on one shared H100.", "rev-vdW-DF2 force constants of an adsorbate by finite differences in our DFT code, 6 runs (134 atoms): 1,207 to 2,976 s each on 16 vCPUs (AMD EPYC, Intel Xeon)."]}